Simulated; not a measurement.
{"material": "amorphous Zr₀.₉Mg₀.₁O₁.₉ on GaN", "family": "amorphous insulators on GaN and silicon carbide", "design": {"channel": "GaN", "host": "Zr", "guest": "Mg", "share": 0.1, "nitrogen": 0}, "what": "one periodic stack of amorphous Zr₀.₉Mg₀.₁O₁.₉ and GaN(0001), with two interfaces", "formula": "Ga120Mg4Zr33H18N120O79", "method": "Quenched from the melt with the learned potential PET-MAD, and partly relaxed in r²SCAN with the channel's inner planes held. The barriers use this stack's line-up, HSE06 edges for the channel, and dielectric-dependent PBE0 edges for the vibrating glass. The channel is two mirrored halves, whose backs are capped with hydrogen and face each other across a gap.", "check_against_measurements": {"summary": "Barriers for holes were compared with 18 photoemission values from three groups, mostly of simple oxides on GaN. A change of insulator within one group's values was 0.63 eV off, against 1.03 eV for predicting no change, but among the metal oxides alone it was hardly better than predicting no change. Barriers for electrons failed the same check (1.6 eV off, no better than no change), and oxynitrides, the interface's own dipole and the other properties are unchecked.", "properties": {"barrier for holes": {"bar": "missed, with an error in a change of 0.63 eV, where 0.5 was allowed and predicting no change gives 1.03", "least_change_taken_as_resolved": "0.65 eV"}}, "failed": {"barrier for electrons": "an error in a change of 1.63 eV, against a bar of 0.50 and 1.60 for predicting no change"}}, "known_limit": "Against 12 measured cases on GaN and SiC, ten of this method's conduction edges were within about 0.8 eV, as often high as low. MgO's was about 3 eV too low, and that of an oxide of Al and Ti 1.5 eV too high. So a change in the barrier for electrons between insulators was no better than predicting none.", "caveats": ["By our own rule, a cell is partly crystallised if its cations' strongest Bragg peak is over half a perfect crystal's. Glassy ones have 0.15 to 0.4 of it, and some lie between.", "The hybrid's gaps of these glasses can miss those of real films by about 2 eV either way. Silica's is 9.9 eV against a measured 8.9 (Afanas'ev and Stesmans, 2000), and MgO's barriers on GaN are 2.3 eV for holes and 0.1 for electrons, against a measured 1.2 and 2.8 (Supardan and colleagues, 2019)."], "against_photoemission": "This very pair wasn't compared. In the check's ZrO₂ on GaN, the insulator's conduction edge over the channel's valence edge is 0.32 eV below one group's measured value, and the barrier for holes is 0.75 eV above one group's measured value. This design may miss by another amount.", "quench_ps": 13.8, "partly_crystallised": false, "strongest_bragg_peak_of_the_cations": 0.425, "barriers_ev": {"electrons": 1.429, "holes": 0.937}, "r2scan_gap_at_one_k_point_ev": 2.264, "largest_force_left_ev_angstrom": 0.069, "structure_from_learned_potential": {"lattice_angstrom": [[9.567, 5.524, 0.0], [-9.567, 5.524, 0.0], [0.0, 0.0, 44.421]], "sites_fractional": [["Ga", 0.0032, 0.5079, 0.6311], ["Ga", 0.1702, 0.8419, 0.6312], ["Ga", 0.999, 0.0027, 0.6314], ["Ga", 0.1691, 0.3385, 0.6292], ["Ga", 0.3363, 0.6731, 0.6318], ["Ga", 0.3343, 0.1693, 0.6313], ["Ga", 0.5064, 0.5057, 0.6315], ["Ga", 0.6699, 0.8423, 0.6342], ["Ga", 0.5017, 0.0056, 0.6293], ["Ga", 0.6676, 0.3418, 0.6299], ["Ga", 0.8376, 0.6738, 0.633], ["Ga", 0.8381, 0.1738, 0.6305], ["N", 0.171, 0.6744, 0.6171], ["N", 0.3354, 0.0054, 0.6164], ["N", 0.1667, 0.1692, 0.6172], ["N", 0.3393, 0.5073, 0.6173], ["N", 0.5033, 0.8377, 0.6175], ["N", 0.4992, 0.3364, 0.6164], ["N", 0.6716, 0.6755, 0.6187], ["N", 0.8328, 0.0047, 0.617], ["N", 0.669, 0.174, 0.6166], ["N", 0.8363, 0.5074, 0.6173], ["N", 0.0013, 0.8367, 0.6169], ["N", 0.0039, 0.3416, 0.6166], ["Ga", 0.1676, 0.6679, 0.5732], ["Ga", 0.3332, 0.0005, 0.5727], ["Ga", 0.1664, 0.1663, 0.5731], ["Ga", 0.3348, 0.5015, 0.5732], ["Ga", 0.5009, 0.8334, 0.5734], ["Ga", 0.4996, 0.3334, 0.5728], ["Ga", 0.6678, 0.6684, 0.574], ["Ga", 0.8327, 0.9999, 0.5733], ["Ga", 0.6672, 0.1677, 0.5729], ["Ga", 0.834, 0.5015, 0.5732], ["Ga", 0.9999, 0.8333, 0.5733], ["Ga", 0.0002, 0.3344, 0.5728], ["N", 0.0, 0.5, 0.5588], ["N", 0.1667, 0.8333, 0.5588], ["N", 0.0, 0.0, 0.5588], ["N", 0.1667, 0.3333, 0.5588], ["N", 0.3333, 0.6667, 0.5588], ["N", 0.3333, 0.1667, 0.5588], ["N", 0.5, 0.5, 0.5588], ["N", 0.6667, 0.8333, 0.5588], ["N", 0.5, 0.0, 0.5588], ["N", 0.6667, 0.3333, 0.5588], ["N", 0.8333, 0.6667, 0.5588], ["N", 0.8333, 0.1667, 0.5588], ["Ga", 0.0, 0.5, 0.5147], ["Ga", 0.1667, 0.8333, 0.5147], ["Ga", 0.0, 0.0, 0.5147], ["Ga", 0.1667, 0.3333, 0.5147], ["Ga", 0.3333, 0.6667, 0.5147], ["Ga", 0.3333, 0.1667, 0.5147], ["Ga", 0.5, 0.5, 0.5147], ["Ga", 0.6667, 0.8333, 0.5147], ["Ga", 0.5, 0.0, 0.5147], ["Ga", 0.6667, 0.3333, 0.5147], ["Ga", 0.8333, 0.6667, 0.5147], ["Ga", 0.8333, 0.1667, 0.5147], ["N", 0.1667, 0.6667, 0.5003], ["N", 0.3333, 1.0, 0.5003], ["N", 0.1667, 0.1667, 0.5003], ["N", 0.3333, 0.5, 0.5003], ["N", 0.5, 0.8333, 0.5003], ["N", 0.5, 0.3333, 0.5003], ["N", 0.6667, 0.6667, 0.5003], ["N", 0.8333, 1.0, 0.5003], ["N", 0.6667, 0.1667, 0.5003], ["N", 0.8333, 0.5, 0.5003], ["N", 0.0, 0.8333, 0.5003], ["N", 1.0, 0.3333, 0.5003], ["Ga", 0.1667, 0.6667, 0.4562], ["Ga", 0.3333, 1.0, 0.4562], ["Ga", 0.1667, 0.1667, 0.4562], ["Ga", 0.3333, 0.5, 0.4562], ["Ga", 0.5, 0.8333, 0.4562], ["Ga", 0.5, 0.3333, 0.4562], ["Ga", 0.6667, 0.6667, 0.4562], ["Ga", 0.8333, 1.0, 0.4562], ["Ga", 0.6667, 0.1667, 0.4562], ["Ga", 0.8333, 0.5, 0.4562], ["Ga", 0.0, 0.8333, 0.4562], ["Ga", 1.0, 0.3333, 0.4562], ["N", 0.0, 0.5, 0.4418], ["N", 0.1667, 0.8333, 0.4418], ["N", 0.0, 0.0, 0.4418], ["N", 0.1667, 0.3333, 0.4418], ["N", 0.3333, 0.6667, 0.4418], ["N", 0.3333, 0.1667, 0.4418], ["N", 0.5, 0.5, 0.4418], ["N", 0.6667, 0.8333, 0.4418], ["N", 0.5, 0.0, 0.4418], ["N", 0.6667, 0.3333, 0.4418], ["N", 0.8333, 0.6667, 0.4418], ["N", 0.8333, 0.1667, 0.4418], ["Ga", 0.0, 0.5, 0.3978], ["Ga", 0.1667, 0.8333, 0.3978], ["Ga", 0.0, 0.0, 0.3978], ["Ga", 0.1667, 0.3333, 0.3978], ["Ga", 0.3333, 0.6667, 0.3978], ["Ga", 0.3333, 0.1667, 0.3978], ["Ga", 0.5, 0.5, 0.3978], ["Ga", 0.6667, 0.8333, 0.3978], ["Ga", 0.5, 0.0, 0.3978], ["Ga", 0.6667, 0.3333, 0.3978], ["Ga", 0.8333, 0.6667, 0.3978], ["Ga", 0.8333, 0.1667, 0.3978], ["N", 0.1667, 0.6667, 0.3834], ["N", 0.3333, 1.0, 0.3834], ["N", 0.1667, 0.1667, 0.3834], ["N", 0.3333, 0.5, 0.3834], ["N", 0.5, 0.8333, 0.3834], ["N", 0.5, 0.3333, 0.3834], ["N", 0.6667, 0.6667, 0.3834], ["N", 0.8333, 1.0, 0.3834], ["N", 0.6667, 0.1667, 0.3834], ["N", 0.8333, 0.5, 0.3834], ["N", 0.0, 0.8333, 0.3834], ["N", 1.0, 0.3333, 0.3834], ["H", 0.3333, 1.0, 0.3604], ["H", 0.1667, 0.1667, 0.3604], ["H", 0.3333, 0.5, 0.3604], ["H", 0.5, 0.8333, 0.3604], ["H", 0.6667, 0.6667, 0.3604], ["H", 0.6667, 0.1667, 0.3604], ["H", 0.8333, 0.5, 0.3604], ["H", 0.0, 0.8333, 0.3604], ["H", 1.0, 0.3333, 0.3604], ["Ga", 0.9992, 0.4986, 0.9996], ["Ga", 0.1668, 0.8306, 0.0004], ["Ga", 0.9959, 0.9906, 0.9992], ["Ga", 0.1601, 0.3235, 0.0003], ["Ga", 0.3266, 0.66, 0.9983], ["Ga", 0.3264, 0.1611, 0.0017], ["Ga", 0.4963, 0.4935, 0.0007], ["Ga", 0.6642, 0.8269, 0.9995], ["Ga", 0.4948, 0.9968, 0.9994], ["Ga", 0.6692, 0.3277, 0.0006], ["Ga", 0.827, 0.6577, 0.9998], ["Ga", 0.8345, 0.1637, 0.9996], ["N", 0.1647, 0.6631, 0.0147], ["N", 0.3322, 0.9965, 0.0154], ["N", 0.1586, 0.1584, 0.0154], ["N", 0.3288, 0.494, 0.0137], ["N", 0.4956, 0.8283, 0.0125], ["N", 0.4992, 0.3272, 0.0141], ["N", 0.6621, 0.6614, 0.0146], ["N", 0.8308, 0.9951, 0.0139], ["N", 0.665, 0.1595, 0.014], ["N", 0.8326, 0.4963, 0.0149], ["N", 0.9961, 0.8252, 0.0136], ["N", 0.9975, 0.3311, 0.0142], ["Ga", 0.1666, 0.6661, 0.0583], ["Ga", 0.3335, 0.9994, 0.0588], ["Ga", 0.1652, 0.1655, 0.0588], ["Ga", 0.3327, 0.4995, 0.058], ["Ga", 0.4993, 0.8325, 0.0575], ["Ga", 0.5002, 0.3326, 0.0584], ["Ga", 0.6663, 0.6663, 0.0585], ["Ga", 0.8333, 0.9996, 0.058], ["Ga", 0.6665, 0.1655, 0.0582], ["Ga", 0.8338, 0.5, 0.0585], ["Ga", 0.9997, 0.8325, 0.058], ["Ga", 0.9997, 0.3333, 0.0582], ["N", 0.0, 0.5, 0.0729], ["N", 0.1667, 0.8333, 0.0729], ["N", 0.0, 0.0, 0.0729], ["N", 0.1667, 0.3333, 0.0729], ["N", 0.3333, 0.6667, 0.0729], ["N", 0.3333, 0.1667, 0.0729], ["N", 0.5, 0.5, 0.0729], ["N", 0.6667, 0.8333, 0.0729], ["N", 0.5, 0.0, 0.0729], ["N", 0.6667, 0.3333, 0.0729], ["N", 0.8333, 0.6667, 0.0729], ["N", 0.8333, 0.1667, 0.0729], ["Ga", 0.0, 0.5, 0.1169], ["Ga", 0.1667, 0.8333, 0.1169], ["Ga", 0.0, 0.0, 0.1169], ["Ga", 0.1667, 0.3333, 0.1169], ["Ga", 0.3333, 0.6667, 0.1169], ["Ga", 0.3333, 0.1667, 0.1169], ["Ga", 0.5, 0.5, 0.1169], ["Ga", 0.6667, 0.8333, 0.1169], ["Ga", 0.5, 0.0, 0.1169], ["Ga", 0.6667, 0.3333, 0.1169], ["Ga", 0.8333, 0.6667, 0.1169], ["Ga", 0.8333, 0.1667, 0.1169], ["N", 0.1667, 0.6667, 0.1313], ["N", 0.3333, 1.0, 0.1313], ["N", 0.1667, 0.1667, 0.1313], ["N", 0.3333, 0.5, 0.1313], ["N", 0.5, 0.8333, 0.1313], ["N", 0.5, 0.3333, 0.1313], ["N", 0.6667, 0.6667, 0.1313], ["N", 0.8333, 1.0, 0.1313], ["N", 0.6667, 0.1667, 0.1313], ["N", 0.8333, 0.5, 0.1313], ["N", 0.0, 0.8333, 0.1313], ["N", 1.0, 0.3333, 0.1313], ["Ga", 0.1667, 0.6667, 0.1754], ["Ga", 0.3333, 1.0, 0.1754], ["Ga", 0.1667, 0.1667, 0.1754], ["Ga", 0.3333, 0.5, 0.1754], ["Ga", 0.5, 0.8333, 0.1754], ["Ga", 0.5, 0.3333, 0.1754], ["Ga", 0.6667, 0.6667, 0.1754], ["Ga", 0.8333, 1.0, 0.1754], ["Ga", 0.6667, 0.1667, 0.1754], ["Ga", 0.8333, 0.5, 0.1754], ["Ga", 0.0, 0.8333, 0.1754], ["Ga", 1.0, 0.3333, 0.1754], ["N", 0.0, 0.5, 0.1898], ["N", 0.1667, 0.8333, 0.1898], ["N", 0.0, 0.0, 0.1898], ["N", 0.1667, 0.3333, 0.1898], ["N", 0.3333, 0.6667, 0.1898], ["N", 0.3333, 0.1667, 0.1898], ["N", 0.5, 0.5, 0.1898], ["N", 0.6667, 0.8333, 0.1898], ["N", 0.5, 0.0, 0.1898], ["N", 0.6667, 0.3333, 0.1898], ["N", 0.8333, 0.6667, 0.1898], ["N", 0.8333, 0.1667, 0.1898], ["Ga", 0.0, 0.5, 0.2339], ["Ga", 0.1667, 0.8333, 0.2339], ["Ga", 0.0, 0.0, 0.2339], ["Ga", 0.1667, 0.3333, 0.2339], ["Ga", 0.3333, 0.6667, 0.2339], ["Ga", 0.3333, 0.1667, 0.2339], ["Ga", 0.5, 0.5, 0.2339], ["Ga", 0.6667, 0.8333, 0.2339], ["Ga", 0.5, 0.0, 0.2339], ["Ga", 0.6667, 0.3333, 0.2339], ["Ga", 0.8333, 0.6667, 0.2339], ["Ga", 0.8333, 0.1667, 0.2339], ["N", 0.1667, 0.6667, 0.2483], ["N", 0.3333, 1.0, 0.2483], ["N", 0.1667, 0.1667, 0.2483], ["N", 0.3333, 0.5, 0.2483], ["N", 0.5, 0.8333, 0.2483], ["N", 0.5, 0.3333, 0.2483], ["N", 0.6667, 0.6667, 0.2483], ["N", 0.8333, 1.0, 0.2483], ["N", 0.6667, 0.1667, 0.2483], ["N", 0.8333, 0.5, 0.2483], ["N", 0.0, 0.8333, 0.2483], ["N", 1.0, 0.3333, 0.2483], ["H", 0.3333, 1.0, 0.2712], ["H", 0.1667, 0.1667, 0.2712], ["H", 0.3333, 0.5, 0.2712], ["H", 0.5, 0.8333, 0.2712], ["H", 0.6667, 0.6667, 0.2712], ["H", 0.6667, 0.1667, 0.2712], ["H", 0.8333, 0.5, 0.2712], ["H", 0.0, 0.8333, 0.2712], ["H", 1.0, 0.3333, 0.2712], ["O", 0.8364, 0.196, 0.6711], ["O", 0.6781, 0.6758, 0.7231], ["O", 0.0363, 0.8705, 0.7235], ["O", 0.0295, 0.5429, 0.6724], ["O", 0.0039, 0.5079, 0.9576], ["O", 0.9421, 0.9278, 0.8543], ["Zr", 0.6824, 0.4962, 0.7056], ["Zr", 0.8751, 0.3442, 0.9273], ["O", 0.7415, 0.3235, 0.7269], ["Zr", 0.8401, 0.8694, 0.7034], ["O", 0.0532, 0.2899, 0.7967], ["O", 0.2872, 0.6454, 0.8973], ["Zr", 0.0407, 0.1389, 0.9296], ["O", 0.6045, 0.6738, 0.7896], ["O", 0.2993, 0.6321, 0.9567], ["O", 0.8323, 0.223, 0.769], ["O", 0.5394, 0.0297, 0.8575], ["Zr", 0.1046, 0.8916, 0.8687], ["O", 0.2576, 0.0116, 0.7582], ["Zr", 0.4303, 0.7805, 0.8643], ["O", 0.509, 0.0142, 0.6712], ["O", 0.234, 0.8599, 0.9033], ["O", 0.116, 0.6142, 0.7289], ["Mg", 0.7328, 0.017, 0.8714], ["O", 0.7528, 0.4104, 0.9044], ["Zr", 0.2502, 0.4571, 0.8108], ["O", 0.8418, 0.1675, 0.9572], ["Zr", 0.407, 0.0241, 0.8271], ["O", 0.6606, 0.85, 0.677], ["O", 0.5528, 0.8736, 0.9011], ["Zr", 0.0351, 0.0934, 0.8251], ["O", 0.1414, 0.9601, 0.82], ["O", 0.3181, 0.8673, 0.7188], ["O", 0.2019, 0.2691, 0.8449], ["O", 0.7893, 0.3852, 0.8476], ["O", 0.2559, 0.6105, 0.7867], ["O", 0.349, 0.572, 0.8475], ["O", 0.2261, 0.193, 0.7258], ["O", 0.6859, 0.6062, 0.9038], ["Zr", 0.6254, 0.4454, 0.9351], ["Zr", 0.8394, 0.5769, 0.8747], ["Zr", 0.5031, 0.5963, 0.7512], ["O", 0.9638, 0.9777, 0.6713], ["O", 0.9716, 0.9638, 0.9573], ["O", 0.7331, 0.5903, 0.8359], ["Zr", 0.8143, 0.7933, 0.9286], ["O", 0.1538, 0.3014, 0.9588], ["Mg", 0.1032, 0.641, 0.8182], ["O", 0.0335, 0.3509, 0.7283], ["O", 0.1215, 0.1235, 0.7794], ["O", 0.3017, 0.8112, 0.8351], ["O", 0.3261, 0.1704, 0.6731], ["O", 0.3646, 0.4164, 0.7795], ["Zr", 0.0313, 0.7051, 0.6999], ["Zr", 0.0023, 0.1871, 0.7542], ["O", 0.4944, 0.0087, 0.9558], ["O", 0.2954, 0.3914, 0.9012], ["Zr", 0.8774, 0.2963, 0.8179], ["Zr", 0.736, 0.77, 0.8229], ["O", 0.9503, 0.7658, 0.9013], ["Zr", 0.3038, 0.7943, 0.7627], ["O", 0.9253, 0.4794, 0.7927], ["O", 0.4591, 0.7528, 0.7408], ["O", 0.8435, 0.6714, 0.6761], ["O", 0.1605, 0.0867, 0.9037], ["O", 0.1675, 0.8651, 0.6725], ["O", 0.3061, 0.0631, 0.8627], ["Mg", 0.3202, 0.4719, 0.9422], ["O", 0.4836, 0.4726, 0.9588], ["Zr", 0.928, 0.4481, 0.7495], ["O", 0.8675, 0.5805, 0.7291], ["Zr", 0.1616, 0.4537, 0.8797], ["O", 0.324, 0.498, 0.7204], ["O", 0.0104, 0.2846, 0.9052], ["O", 0.4683, 0.2319, 0.9131], ["O", 0.2839, 0.1242, 0.962], ["O", 0.3377, 0.6829, 0.6742], ["O", 0.5213, 0.4857, 0.6726], ["Zr", 0.4918, 0.8542, 0.7008], ["O", 0.4639, 0.1596, 0.7289], ["O", 0.6049, 0.3483, 0.7726], ["O", 0.4124, 0.198, 0.8066], ["O", 0.7868, 0.6358, 0.9587], ["O", 0.6712, 0.3537, 0.6719], ["Zr", 0.3333, 0.029, 0.933], ["O", 0.1876, 0.3619, 0.6709], ["Zr", 0.1686, 0.6764, 0.9306], ["Zr", 0.0685, 0.9054, 0.7775], ["O", 0.7003, 0.3408, 0.9592], ["O", 0.6255, 0.8326, 0.8465], ["O", 0.4579, 0.97, 0.7821], ["O", 0.8739, 0.1301, 0.839], ["O", 0.0161, 0.6959, 0.8506], ["Zr", 0.6798, 0.1862, 0.6917], ["O", 0.8361, 0.9815, 0.9103], ["O", 0.8777, 0.0121, 0.7337], ["O", 0.0213, 0.5211, 0.9001], ["O", 0.6728, 0.8325, 0.9574], ["O", 0.723, 0.158, 0.9045], ["Zr", 0.1722, 0.5063, 0.6982], ["O", 0.0776, 0.456, 0.8385], ["O", 0.8897, 0.9055, 0.7952], ["O", 0.1943, 0.8345, 0.9593], ["O", 0.497, 0.4137, 0.7294], ["O", 0.6549, 0.1998, 0.8093], ["Mg", 0.6145, 0.2269, 0.8815], ["Zr", 0.6586, 0.9913, 0.9347], ["Zr", 0.334, 0.2522, 0.8784], ["O", 0.6241, 0.0375, 0.7249], ["Zr", 0.2666, 0.0249, 0.7101], ["O", 0.5231, 0.3272, 0.8576], ["Zr", 0.6154, 0.1599, 0.762], ["Zr", 0.6294, 0.3736, 0.8185], ["O", 0.1182, 0.7536, 0.781], ["Zr", 0.3733, 0.239, 0.7642], ["Zr", 0.3409, 0.3469, 0.6955]]}, "structure_after_r2scan": {"lattice_angstrom": [[9.567, 5.524, 0.0], [-9.567, 5.524, 0.0], [0.0, 0.0, 44.421]], "sites_fractional": [["Ga", 0.0039, 0.5075, 0.6315], ["Ga", 0.1705, 0.8414, 0.6316], ["Ga", 0.9993, 0.0021, 0.6317], ["Ga", 0.1692, 0.3376, 0.6297], ["Ga", 0.3363, 0.6721, 0.6322], ["Ga", 0.3347, 0.1687, 0.6314], ["Ga", 0.5066, 0.505, 0.6319], ["Ga", 0.67, 0.8414, 0.6344], ["Ga", 0.5014, 0.0045, 0.6298], ["Ga", 0.6679, 0.341, 0.6303], ["Ga", 0.8382, 0.6732, 0.6332], ["Ga", 0.8377, 0.1729, 0.6311], ["N", 0.1715, 0.6741, 0.6173], ["N", 0.3357, 0.0047, 0.6166], ["N", 0.1671, 0.1688, 0.6173], ["N", 0.3394, 0.5064, 0.6175], ["N", 0.5034, 0.837, 0.6178], ["N", 0.4999, 0.3361, 0.6165], ["N", 0.672, 0.6748, 0.6189], ["N", 0.833, 0.0043, 0.6172], ["N", 0.6688, 0.1732, 0.6169], ["N", 0.8369, 0.5069, 0.6175], ["N", 0.0017, 0.8362, 0.6171], ["N", 0.0039, 0.3408, 0.617], ["Ga", 0.1677, 0.668, 0.5734], ["Ga", 0.3333, 0.0005, 0.5729], ["Ga", 0.1664, 0.1664, 0.5733], ["Ga", 0.3348, 0.5015, 0.5734], ["Ga", 0.5009, 0.8334, 0.5736], ["Ga", 0.4996, 0.3334, 0.573], ["Ga", 0.6679, 0.6684, 0.5741], ["Ga", 0.8327, 1.0, 0.5735], ["Ga", 0.6671, 0.1676, 0.5731], ["Ga", 0.8341, 0.5015, 0.5734], ["Ga", 0.9999, 0.8333, 0.5734], ["Ga", 0.0002, 0.3344, 0.5731], ["N", 0.0, 0.5, 0.5588], ["N", 0.1667, 0.8333, 0.5588], ["N", 0.0, 0.0, 0.5588], ["N", 0.1667, 0.3333, 0.5588], ["N", 0.3333, 0.6667, 0.5588], ["N", 0.3333, 0.1667, 0.5588], ["N", 0.5, 0.5, 0.5588], ["N", 0.6667, 0.8333, 0.5588], ["N", 0.5, 0.0, 0.5588], ["N", 0.6667, 0.3333, 0.5588], ["N", 0.8333, 0.6667, 0.5588], ["N", 0.8333, 0.1667, 0.5588], ["Ga", 0.0, 0.5, 0.5147], ["Ga", 0.1667, 0.8333, 0.5147], ["Ga", 0.0, 0.0, 0.5147], ["Ga", 0.1667, 0.3333, 0.5147], ["Ga", 0.3333, 0.6667, 0.5147], ["Ga", 0.3333, 0.1667, 0.5147], ["Ga", 0.5, 0.5, 0.5147], ["Ga", 0.6667, 0.8333, 0.5147], ["Ga", 0.5, 0.0, 0.5147], ["Ga", 0.6667, 0.3333, 0.5147], ["Ga", 0.8333, 0.6667, 0.5147], ["Ga", 0.8333, 0.1667, 0.5147], ["N", 0.1667, 0.6667, 0.5003], ["N", 0.3333, 1.0, 0.5003], ["N", 0.1667, 0.1667, 0.5003], ["N", 0.3333, 0.5, 0.5003], ["N", 0.5, 0.8333, 0.5003], ["N", 0.5, 0.3333, 0.5003], ["N", 0.6667, 0.6667, 0.5003], ["N", 0.8333, 1.0, 0.5003], ["N", 0.6667, 0.1667, 0.5003], ["N", 0.8333, 0.5, 0.5003], ["N", 0.0, 0.8333, 0.5003], ["N", 1.0, 0.3333, 0.5003], ["Ga", 0.1667, 0.6667, 0.4562], ["Ga", 0.3333, 1.0, 0.4562], ["Ga", 0.1667, 0.1667, 0.4562], ["Ga", 0.3333, 0.5, 0.4562], ["Ga", 0.5, 0.8333, 0.4562], ["Ga", 0.5, 0.3333, 0.4562], ["Ga", 0.6667, 0.6667, 0.4562], ["Ga", 0.8333, 1.0, 0.4562], ["Ga", 0.6667, 0.1667, 0.4562], ["Ga", 0.8333, 0.5, 0.4562], ["Ga", 0.0, 0.8333, 0.4562], ["Ga", 1.0, 0.3333, 0.4562], ["N", 0.0, 0.5, 0.4418], ["N", 0.1667, 0.8333, 0.4418], ["N", 0.0, 0.0, 0.4418], ["N", 0.1667, 0.3333, 0.4418], ["N", 0.3333, 0.6667, 0.4418], ["N", 0.3333, 0.1667, 0.4418], ["N", 0.5, 0.5, 0.4418], ["N", 0.6667, 0.8333, 0.4418], ["N", 0.5, 0.0, 0.4418], ["N", 0.6667, 0.3333, 0.4418], ["N", 0.8333, 0.6667, 0.4418], ["N", 0.8333, 0.1667, 0.4418], ["Ga", 0.0, 0.5, 0.3978], ["Ga", 0.1667, 0.8333, 0.3978], ["Ga", 0.0, 0.0, 0.3978], ["Ga", 0.1667, 0.3333, 0.3978], ["Ga", 0.3333, 0.6667, 0.3978], ["Ga", 0.3333, 0.1667, 0.3978], ["Ga", 0.5, 0.5, 0.3978], ["Ga", 0.6667, 0.8333, 0.3978], ["Ga", 0.5, 0.0, 0.3978], ["Ga", 0.6667, 0.3333, 0.3978], ["Ga", 0.8333, 0.6667, 0.3978], ["Ga", 0.8333, 0.1667, 0.3978], ["N", 0.1667, 0.6667, 0.3834], ["N", 0.3333, 1.0, 0.3834], ["N", 0.1667, 0.1667, 0.3834], ["N", 0.3333, 0.5, 0.3834], ["N", 0.5, 0.8333, 0.3834], ["N", 0.5, 0.3333, 0.3834], ["N", 0.6667, 0.6667, 0.3834], ["N", 0.8333, 1.0, 0.3834], ["N", 0.6667, 0.1667, 0.3834], ["N", 0.8333, 0.5, 0.3834], ["N", 0.0, 0.8333, 0.3834], ["N", 1.0, 0.3333, 0.3834], ["H", 0.3333, 1.0, 0.3604], ["H", 0.1667, 0.1667, 0.3604], ["H", 0.3333, 0.5, 0.3604], ["H", 0.5, 0.8333, 0.3604], ["H", 0.6667, 0.6667, 0.3604], ["H", 0.6667, 0.1667, 0.3604], ["H", 0.8333, 0.5, 0.3604], ["H", 0.0, 0.8333, 0.3604], ["H", 1.0, 0.3333, 0.3604], ["Ga", 0.9995, 0.499, 0.9997], ["Ga", 0.1675, 0.8308, 0.0001], ["Ga", 0.9968, 0.9915, 0.9993], ["Ga", 0.1608, 0.3238, 0.0003], ["Ga", 0.3272, 0.6601, 0.9986], ["Ga", 0.3269, 0.1609, 0.0017], ["Ga", 0.4972, 0.4938, 0.0006], ["Ga", 0.6652, 0.8277, 0.9996], ["Ga", 0.4954, 0.9975, 0.9992], ["Ga", 0.6696, 0.3285, 0.0006], ["Ga", 0.8277, 0.6586, 0.9997], ["Ga", 0.8349, 0.1643, 0.9999], ["N", 0.1653, 0.6636, 0.0147], ["N", 0.3328, 0.9964, 0.0153], ["N", 0.1595, 0.1587, 0.0155], ["N", 0.3296, 0.4941, 0.0138], ["N", 0.4964, 0.829, 0.0126], ["N", 0.4996, 0.3275, 0.0142], ["N", 0.6627, 0.6619, 0.0147], ["N", 0.8318, 0.9958, 0.0141], ["N", 0.6654, 0.1601, 0.0141], ["N", 0.8332, 0.4972, 0.0149], ["N", 0.997, 0.8259, 0.0136], ["N", 0.9983, 0.3317, 0.0143], ["Ga", 0.1666, 0.6662, 0.0583], ["Ga", 0.3336, 0.9993, 0.0587], ["Ga", 0.1652, 0.1655, 0.0588], ["Ga", 0.3327, 0.4995, 0.058], ["Ga", 0.4993, 0.8328, 0.0575], ["Ga", 0.5002, 0.3326, 0.0583], ["Ga", 0.6664, 0.6664, 0.0584], ["Ga", 0.8335, 0.9997, 0.058], ["Ga", 0.6664, 0.1655, 0.0582], ["Ga", 0.8339, 0.5002, 0.0585], ["Ga", 0.9997, 0.8325, 0.0579], ["Ga", 0.9998, 0.3334, 0.0582], ["N", 0.0, 0.5, 0.0729], ["N", 0.1667, 0.8333, 0.0729], ["N", 0.0, 0.0, 0.0729], ["N", 0.1667, 0.3333, 0.0729], ["N", 0.3333, 0.6667, 0.0729], ["N", 0.3333, 0.1667, 0.0729], ["N", 0.5, 0.5, 0.0729], ["N", 0.6667, 0.8333, 0.0729], ["N", 0.5, 0.0, 0.0729], ["N", 0.6667, 0.3333, 0.0729], ["N", 0.8333, 0.6667, 0.0729], ["N", 0.8333, 0.1667, 0.0729], ["Ga", 0.0, 0.5, 0.1169], ["Ga", 0.1667, 0.8333, 0.1169], ["Ga", 0.0, 0.0, 0.1169], ["Ga", 0.1667, 0.3333, 0.1169], ["Ga", 0.3333, 0.6667, 0.1169], ["Ga", 0.3333, 0.1667, 0.1169], ["Ga", 0.5, 0.5, 0.1169], ["Ga", 0.6667, 0.8333, 0.1169], ["Ga", 0.5, 0.0, 0.1169], ["Ga", 0.6667, 0.3333, 0.1169], ["Ga", 0.8333, 0.6667, 0.1169], ["Ga", 0.8333, 0.1667, 0.1169], ["N", 0.1667, 0.6667, 0.1313], ["N", 0.3333, 1.0, 0.1313], ["N", 0.1667, 0.1667, 0.1313], ["N", 0.3333, 0.5, 0.1313], ["N", 0.5, 0.8333, 0.1313], ["N", 0.5, 0.3333, 0.1313], ["N", 0.6667, 0.6667, 0.1313], ["N", 0.8333, 1.0, 0.1313], ["N", 0.6667, 0.1667, 0.1313], ["N", 0.8333, 0.5, 0.1313], ["N", 0.0, 0.8333, 0.1313], ["N", 1.0, 0.3333, 0.1313], ["Ga", 0.1667, 0.6667, 0.1754], ["Ga", 0.3333, 1.0, 0.1754], ["Ga", 0.1667, 0.1667, 0.1754], ["Ga", 0.3333, 0.5, 0.1754], ["Ga", 0.5, 0.8333, 0.1754], ["Ga", 0.5, 0.3333, 0.1754], ["Ga", 0.6667, 0.6667, 0.1754], ["Ga", 0.8333, 1.0, 0.1754], ["Ga", 0.6667, 0.1667, 0.1754], ["Ga", 0.8333, 0.5, 0.1754], ["Ga", 0.0, 0.8333, 0.1754], ["Ga", 1.0, 0.3333, 0.1754], ["N", 0.0, 0.5, 0.1898], ["N", 0.1667, 0.8333, 0.1898], ["N", 0.0, 0.0, 0.1898], ["N", 0.1667, 0.3333, 0.1898], ["N", 0.3333, 0.6667, 0.1898], ["N", 0.3333, 0.1667, 0.1898], ["N", 0.5, 0.5, 0.1898], ["N", 0.6667, 0.8333, 0.1898], ["N", 0.5, 0.0, 0.1898], ["N", 0.6667, 0.3333, 0.1898], ["N", 0.8333, 0.6667, 0.1898], ["N", 0.8333, 0.1667, 0.1898], ["Ga", 0.0, 0.5, 0.2339], ["Ga", 0.1667, 0.8333, 0.2339], ["Ga", 0.0, 0.0, 0.2339], ["Ga", 0.1667, 0.3333, 0.2339], ["Ga", 0.3333, 0.6667, 0.2339], ["Ga", 0.3333, 0.1667, 0.2339], ["Ga", 0.5, 0.5, 0.2339], ["Ga", 0.6667, 0.8333, 0.2339], ["Ga", 0.5, 0.0, 0.2339], ["Ga", 0.6667, 0.3333, 0.2339], ["Ga", 0.8333, 0.6667, 0.2339], ["Ga", 0.8333, 0.1667, 0.2339], ["N", 0.1667, 0.6667, 0.2483], ["N", 0.3333, 1.0, 0.2483], ["N", 0.1667, 0.1667, 0.2483], ["N", 0.3333, 0.5, 0.2483], ["N", 0.5, 0.8333, 0.2483], ["N", 0.5, 0.3333, 0.2483], ["N", 0.6667, 0.6667, 0.2483], ["N", 0.8333, 1.0, 0.2483], ["N", 0.6667, 0.1667, 0.2483], ["N", 0.8333, 0.5, 0.2483], ["N", 0.0, 0.8333, 0.2483], ["N", 1.0, 0.3333, 0.2483], ["H", 0.3333, 1.0, 0.2712], ["H", 0.1667, 0.1667, 0.2712], ["H", 0.3333, 0.5, 0.2712], ["H", 0.5, 0.8333, 0.2712], ["H", 0.6667, 0.6667, 0.2712], ["H", 0.6667, 0.1667, 0.2712], ["H", 0.8333, 0.5, 0.2712], ["H", 0.0, 0.8333, 0.2712], ["H", 1.0, 0.3333, 0.2712], ["O", 0.8318, 0.1909, 0.6717], ["O", 0.68, 0.6741, 0.7234], ["O", 0.0376, 0.867, 0.7242], ["O", 0.0303, 0.5408, 0.6729], ["O", 0.0047, 0.5066, 0.958], ["O", 0.9405, 0.924, 0.8545], ["Zr", 0.6831, 0.4955, 0.7057], ["Zr", 0.877, 0.3435, 0.9275], ["O", 0.7422, 0.319, 0.7275], ["Zr", 0.8411, 0.8677, 0.7031], ["O", 0.0529, 0.2853, 0.7972], ["O", 0.2903, 0.639, 0.8981], ["Zr", 0.0465, 0.1387, 0.9293], ["O", 0.6074, 0.6711, 0.7896], ["O", 0.2992, 0.6302, 0.9574], ["O", 0.8329, 0.2186, 0.7695], ["O", 0.5456, 0.0314, 0.8582], ["Zr", 0.1071, 0.889, 0.8682], ["O", 0.2613, 0.0103, 0.7584], ["Zr", 0.4308, 0.7759, 0.865], ["O", 0.5061, 0.0106, 0.6717], ["O", 0.2365, 0.8558, 0.9031], ["O", 0.1167, 0.6124, 0.7293], ["Mg", 0.7311, 0.0153, 0.8714], ["O", 0.7562, 0.412, 0.9048], ["Zr", 0.2496, 0.4534, 0.8109], ["O", 0.8412, 0.1682, 0.9577], ["Zr", 0.4157, 0.0248, 0.8274], ["O", 0.6614, 0.8477, 0.6771], ["O", 0.555, 0.8715, 0.9015], ["Zr", 0.0344, 0.0902, 0.8252], ["O", 0.1378, 0.9587, 0.8202], ["O", 0.3184, 0.8636, 0.7191], ["O", 0.2011, 0.2659, 0.8454], ["O", 0.7906, 0.3834, 0.8479], ["O", 0.2547, 0.6091, 0.7876], ["O", 0.3481, 0.5679, 0.8476], ["O", 0.2296, 0.191, 0.7259], ["O", 0.6879, 0.607, 0.9039], ["Zr", 0.6251, 0.444, 0.9346], ["Zr", 0.8415, 0.5766, 0.8746], ["Zr", 0.5047, 0.5943, 0.7513], ["O", 0.9672, 0.9784, 0.6716], ["O", 0.9753, 0.9664, 0.9575], ["O", 0.7356, 0.5906, 0.8362], ["Zr", 0.8167, 0.7931, 0.9283], ["O", 0.1555, 0.3003, 0.9591], ["Mg", 0.1051, 0.6387, 0.8183], ["O", 0.0358, 0.3493, 0.7291], ["O", 0.1256, 0.1238, 0.7794], ["O", 0.3057, 0.8119, 0.836], ["O", 0.3285, 0.1699, 0.6732], ["O", 0.3668, 0.4155, 0.7798], ["Zr", 0.0326, 0.7033, 0.7003], ["Zr", 0.0027, 0.1834, 0.7544], ["O", 0.4959, 0.0086, 0.9559], ["O", 0.2933, 0.3837, 0.9016], ["Zr", 0.8778, 0.2928, 0.8181], ["Zr", 0.7384, 0.77, 0.8229], ["O", 0.9537, 0.7651, 0.9015], ["Zr", 0.3036, 0.7923, 0.7631], ["O", 0.9254, 0.4763, 0.7927], ["O", 0.4595, 0.7504, 0.7413], ["O", 0.8453, 0.6716, 0.6764], ["O", 0.1661, 0.0827, 0.9041], ["O", 0.1682, 0.8631, 0.6728], ["O", 0.3099, 0.0601, 0.8628], ["Mg", 0.3221, 0.4716, 0.9418], ["O", 0.4848, 0.4719, 0.9589], ["Zr", 0.9283, 0.4452, 0.7497], ["O", 0.8676, 0.5768, 0.7291], ["Zr", 0.1614, 0.4485, 0.8798], ["O", 0.3249, 0.4959, 0.7206], ["O", 0.0112, 0.2821, 0.9057], ["O", 0.4703, 0.2322, 0.9132], ["O", 0.2866, 0.1226, 0.9621], ["O", 0.3384, 0.6799, 0.6746], ["O", 0.5215, 0.4859, 0.6729], ["Zr", 0.4917, 0.8503, 0.7011], ["O", 0.4664, 0.1566, 0.7286], ["O", 0.606, 0.3439, 0.7728], ["O", 0.4144, 0.1955, 0.8068], ["O", 0.7885, 0.6379, 0.9587], ["O", 0.6714, 0.3522, 0.6722], ["Zr", 0.3327, 0.0278, 0.9324], ["O", 0.1873, 0.3592, 0.6713], ["Zr", 0.1703, 0.674, 0.9305], ["Zr", 0.0709, 0.9067, 0.7771], ["O", 0.6996, 0.342, 0.9595], ["O", 0.6253, 0.8278, 0.8469], ["O", 0.4599, 0.9663, 0.7826], ["O", 0.8736, 0.1282, 0.8397], ["O", 0.0195, 0.6928, 0.851], ["Zr", 0.6758, 0.183, 0.6923], ["O", 0.8395, 0.9828, 0.911], ["O", 0.8798, 0.0076, 0.734], ["O", 0.0245, 0.5184, 0.9004], ["O", 0.6753, 0.834, 0.9578], ["O", 0.7244, 0.1582, 0.9051], ["Zr", 0.1727, 0.5037, 0.6988], ["O", 0.0774, 0.4517, 0.8388], ["O", 0.892, 0.9094, 0.7953], ["O", 0.1954, 0.8332, 0.9592], ["O", 0.4983, 0.4111, 0.7296], ["O", 0.6549, 0.1966, 0.8098], ["Mg", 0.6193, 0.2288, 0.8814], ["Zr", 0.6606, 0.9916, 0.9349], ["Zr", 0.3355, 0.2487, 0.8778], ["O", 0.6237, 0.0331, 0.7252], ["Zr", 0.2706, 0.0235, 0.7101], ["O", 0.526, 0.3272, 0.8575], ["Zr", 0.617, 0.156, 0.7625], ["Zr", 0.6327, 0.3738, 0.8185], ["O", 0.1192, 0.7539, 0.7816], ["Zr", 0.3754, 0.2378, 0.7645], ["Zr", 0.3414, 0.3445, 0.6956]]}, "definitions": "The barrier for holes is the channel's valence edge less the insulator's, and that for electrons is the insulator's conduction edge less the channel's. By our own rule, the glass's valence edge passes over one filled level for every 20 anions, which in oxides usually puts it 0.2 to 0.7 eV under the highest, and with nitrogen can put it further. Its conduction edge passes over up to as many empty levels that are spread over fewer than ten atoms.", "run_times": ["r²SCAN and HSE06 on the channel's crystal (4 atoms): 11 s on 16 vCPUs (Intel Xeon).", "melt, quench and vibrations of the glass with PET-MAD, 6 runs (104 atoms): 2,527 to 2,628 s each on 4 vCPUs (AMD EPYC).", "r²SCAN relaxation of the glass in the DFT code, 6 runs (104 atoms): 164 to 568 s each on 16 vCPUs (AMD EPYC).", "levels of the glass in the DFT code, once with HSE06 and twice with dielectric-dependent PBE0, 6 runs (104 atoms): 197 to 679 s each on 16 vCPUs (AMD EPYC, Intel Xeon).", "melt and quench of the insulator on the channel with PET-MAD, 10 runs (284 atoms): 580 to 3,036 s each on 16 vCPUs (AMD EPYC, Intel Xeon).", "r²SCAN relaxation of the stack in the DFT code, 10 runs (374 atoms): 377 to 968 s each on 16 vCPUs (Intel Xeon)."]}